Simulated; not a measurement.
{"property": "capture of carriers at a defect's level", "host": "4H-SiC", "formula": "SiC", "space_group": "P6_3mc", "defect": "Ti on a site of Si next to a vacancy of C", "symbol": "Ti_Si–v_C", "level": "(-1/-2)", "lies_on": "the hexagonal site of C and the quasi-cubic site of Si", "series": ["Capture at the levels of Ti_Si–v_C in 4H-SiC", "Capture at the (-1/-2) level of Ti_Si in 4H-SiC, alone and with a neighbouring defect", "Capture at the (-1/-2) level of v_C in 4H-SiC, alone and with a neighbouring defect"], "method": "Every value is calculated by DFT, and not measured, in our plane-wave PAW DFT code. Each is under its method's name: the screened hybrid HSE06; DD-r²SCAN, which is r²SCAN with a share of 1/ε∞ = 0.151 of unscreened exact exchange; the middle-range hybrid HISS; or plain r²SCAN, whose gap is too narrow. The cell has 160 sites, on r²SCAN's lattice, with a shifted 2×2×2 k-mesh and smooth cutoffs centred on 390 eV (HSE06, DD-r²SCAN, HISS and r²SCAN). Each charge's start came from a search of many sites, shapes and spins in r²SCAN and HSE06, on an earlier build. HSE06 relaxed those starts. To find two states that a downhill path joins, one charge's structure is then given the other charge and relaxed. Each method relaxed both states at those spins, and followed each along the line through the minima, with closed shells kept unpolarised. Lower electronic states were searched for at both minima's structures, and not at the other points. The points take a looser SCF tolerance than the default, which moved a test's energy by under 0.2 meV. Where the carrier leaves its orbital on the defect, the difference of the two curves is extended as a straight line. Levels have Kumagai and Oba's correction (Phys. Rev. B 89, 195205), and count from that method's own band edges. The ions beyond the cell are added, as a second vibration that a point charge displaces, to the relaxation energies, Huang–Rhys factors, light, barriers and cross-sections. Cross-sections follow Alkauskas, Yan and Van de Walle (Phys. Rev. B 90, 075202), on each method's anharmonic curves. All take HSE06's electron–phonon coupling with the bands within 26 meV of the edge, uncorrected for the cell's charge, and a point charge's Sommerfeld factor at HSE06's harmonic mean mass. That analysis is by our own code. There is no spin–orbit coupling, dispersion term, vibrational entropy or narrowing of the gap by vibrations.", "lab_check": {"result": "This kind missed most of the marks that were set before it was compared with measurements. Only its levels passed. The figures are HSE06's, mostly for Si, Ge and GaN, and no gate oxide or silicon nitride was checked.", "levels": "Passed in HSE06 and DD-r²SCAN, and missed in the other two. 55 of 57 were found, and missed by 0.13 eV on average (10% of the gap), and by up to 0.67. DD-r²SCAN's missed by 0.13, HISS's by 0.18 and r²SCAN's by 0.28. Differences within a host missed by 0.14 eV, which is 90% of their mean size, though those over 0.2 eV had the right sign in 93% of pairs. The only three in oxides (Ga₂O₃ and ZnO) were all about 0.4 eV too shallow (34 to 71% of their depth). HSE06's gaps of GaN and AlN are 8% too narrow, and the other hybrids' 5 to 16% too wide. Oxides' gaps may be further off.", "relaxation_energies": "Missed. 20 were too large by 0.17 eV on average (53% of the measured mean), as an offset and not a factor, and the other hybrids' were larger still. In GaN about 0.07 eV of that comes from how the measured ones are defined. Changes within a host were good to 28%, and those over 0.1 eV had the right sign in 96% of pairs. Ten phonon energies were 37% too low, largely as they leave out the ions beyond the cell.", "light": "Missed. All 16 energies were too low, by 0.45 eV on average (17%; DD-r²SCAN's missed by 12% and HISS's by 11%) and by up to 1.3 in ZnO, though changes over 0.2 eV within a host all had the right sign. Ten widths in GaN were within 11% on average, but their order was unreliable.", "cross_sections": "Missed badly. 30 of 44 got a value. The 16 that release under three times their relaxation energy were off by a median factor of 10, and by up to 10⁵. The other 14 were off by a median factor of about 6,000, and by up to 10¹⁰ or more, nearly all too low, as were all 7 at attractive centres.", "barriers": "Missed. The cross-sections' own had a value for only 11, which missed by 0.02 eV on average, or as much as their size. Of the 16 classical barriers on the curves, 8 were under 0.1 eV, and the rest were 0.12 to 2.3 eV. So a high barrier or a small cross-section here doesn't show that the real capture is slow."}, "known_error": "A random sample, of 69 levels of 25 defects, was repeated in HSE06 in a cell about twice as large, at one k-point. In gaps over 2 eV the levels moved by 0.3% of the gap on average, the relaxation energies by 1.5% of their mean and the barriers by 5% of theirs. In narrower gaps those were 1.3%, 7% and 27%, the last mostly in a few cases. Cross-sections typically moved under twofold, but at worst by over 10⁵ (in Ge). By the later, fuller set of those repeats, about one in nine distances between the minima, and one in seven Huang–Rhys factors, moved by 10% or more. Searching 26 crossings in all coordinates changed their barriers by about 20% of their mean, and lowered 5 by over 0.1 eV. In a small cell, VASP's HSE06 repeated 172 sums of the two relaxation energies to 0.3% of their mean in the wider gaps, and to 0.5% in the narrower. In one more it ended in another electronic state, and was 55% higher. A barrier that rests on an extended curve is rough. Searching 61 defects again, with three times the random moves, found a lower state at 7 of their 183 stable charges (4%).", "definitions": "Q is the mass-weighted distance along the straight line from the higher charge's minimum (x = 0) to the lower's (x = 1). A charge's relaxation energy is its energy at the other's structure above its own minimum. Its phonon energy is from the cell's curvature along Q about that minimum, and its Huang–Rhys factor counts the phonons in its relaxation. A barrier on the curves is the least classical energy at which the two states meet, with the carrier at its band's edge. Tunnelling or a crossing off the line can make a real activation energy far lower, and a repulsive centre's field adds to it. Marcus's is (released − λ)²/4λ, for the mean relaxation energy λ, where the two are within twofold. A capture is inverted if it releases more than the final charge's relaxation energy. Light's energies are vertical ones, between the level and that band's edge. They're given where they lie in the gap and both charges keep the carrier on the defect, and don't show that it glows. A width is at half height, for a Gaussian. It takes one vibration along the line for all those in the cell, and so is narrower than they would give wherever soft and stiff ones both take part. A cross-section is for direct capture by many phonons alone, into one final structure, and is the coefficient over √(3kT/m), with the density-of-states mass. It leaves out capture through excited or hydrogen-like states, other vibrations, Auger capture and light, so a real one can be far larger. The carrier is taken to be in its band, though many oxides trap holes by themselves. A host's atom between the sites, with an empty site beside it, has sometimes just swung aside by about 1 Å, with its bonds whole. A small v is a vacancy.", "band_gap_eV": {"HSE06": 3.14, "DD-r²SCAN": 3.5, "HISS": 3.68, "r²SCAN": 2.61}, "level_above_valence_band_eV": {"HSE06": 2.41, "DD-r²SCAN": 2.6, "HISS": 2.71, "r²SCAN": 2.1}, "distance_between_the_minima_u½Å": {"HSE06": 1.11, "DD-r²SCAN": 1.1, "HISS": 1.13, "r²SCAN": 1.08}, "longest_move_of_an_atom_Å": {"HSE06": 0.1, "DD-r²SCAN": 0.1, "HISS": 0.1, "r²SCAN": 0.1}, "part_of_each_relaxation_energy_from_ions_beyond_the_cell_eV": 0.09, "states": [{"charge": -1, "net_spin_μB": 1, "structure_in_HSE06": "One Ti lies 0.43 Å from a 4-fold site of Si, with 3 C at 2.07 to 2.18 Å and 1 Si at 2.63 Å. A 4-fold site of C is empty, 1.50 Å from the Ti.", "relaxation_energy_eV": {"HSE06": 0.43, "DD-r²SCAN": 0.44, "HISS": 0.47, "r²SCAN": 0.41}, "phonon_energy_meV": {"HSE06": 48, "DD-r²SCAN": 49, "HISS": 50, "r²SCAN": 47}, "Huang_Rhys_factor": {"HSE06": 7.9, "DD-r²SCAN": 7.9, "HISS": 8.5, "r²SCAN": 7.4}}, {"charge": -2, "net_spin_μB": 0, "structure_in_HSE06": "One Ti lies 0.45 Å from a 4-fold site of Si, with 3 C at 2.12 to 2.19 Å and 3 Si at 2.59 to 2.64 Å. A 4-fold site of C is empty, 1.46 Å from the Ti.", "relaxation_energy_eV": {"HSE06": 0.43, "DD-r²SCAN": 0.44, "HISS": 0.47, "r²SCAN": 0.4}, "phonon_energy_meV": {"HSE06": 49, "DD-r²SCAN": 50, "HISS": 52, "r²SCAN": 49}, "Huang_Rhys_factor": {"HSE06": 7.6, "DD-r²SCAN": 7.7, "HISS": 8.2, "r²SCAN": 7.2}}], "electron_capture": {"reaction": "Ti_Si–v_C(-1) + e⁻ → Ti_Si–v_C(-2)", "centre": "repulsive", "energy_released_eV": {"HSE06": 0.73, "DD-r²SCAN": 0.9, "HISS": 0.97, "r²SCAN": 0.51}, "barrier_on_the_curves_eV": {"HSE06": 0.06, "r²SCAN": 0.01}, "Marcus's_barrier_eV": {"HSE06": 0.05, "DD-r²SCAN": 0.12, "HISS": 0.13, "r²SCAN": 0.01}, "emitted_light_eV": {"HSE06": 0.3, "DD-r²SCAN": 0.46, "HISS": 0.5, "r²SCAN": 0.1}, "absorbed_light_that_frees_the_carrier_eV": {"HSE06": 1.17, "DD-r²SCAN": 1.34, "HISS": 1.44, "r²SCAN": 0.91}, "doubts_on_the_cross_section": "With the coupling at Ti_Si–v_C(-1) instead, HSE06 gives 8.8e-20 cm².", "direct_multiphonon_cross_section_at_300_K_cm²": {"HSE06": 9.7e-19, "DD-r²SCAN": 2.6e-19, "HISS": 2.3e-19, "r²SCAN": 2.3e-18}, "its_range_among_the_hybrids_in_decades": 0.6, "in_HSE06": {"coupling_eV_per_u½Å": 0.009, "coupling_taken_at": "Ti_Si–v_C(-2)", "Sommerfeld_factor_at_300_K": 0.014, "coefficient_at_300_K_cm³_per_s": 1.9e-11, "cross_section_cm²": {"150 K": 2.3e-19, "450 K": 2e-18}, "its_activation_energy_near_300_K_eV": 0.05}}, "hole_capture": {"reaction": "Ti_Si–v_C(-2) + h⁺ → Ti_Si–v_C(-1)", "centre": "attractive", "energy_released_eV": {"HSE06": 2.41, "DD-r²SCAN": 2.6, "HISS": 2.71, "r²SCAN": 2.1}, "barrier_rests_on_an_extended_curve_in": "HSE06, DD-r²SCAN, HISS and r²SCAN", "barrier_on_the_curves_eV": {"DD-r²SCAN": "over 2.5", "HISS": "over 2.5"}, "Marcus's_barrier_eV": {"HSE06": 2.26, "DD-r²SCAN": "over 2.5", "HISS": "over 2.5", "r²SCAN": 1.77}, "emitted_light_eV": {"HSE06": 1.97, "DD-r²SCAN": 2.16, "HISS": 2.24, "r²SCAN": 1.69}, "its_width_at_0_K_eV": {"HSE06": 0.39, "DD-r²SCAN": 0.39, "HISS": 0.41, "r²SCAN": 0.38}, "absorbed_light_that_frees_the_carrier_eV": {"HSE06": 2.84, "DD-r²SCAN": 3.04, "HISS": 3.19, "r²SCAN": 2.5}, "doubts_on_the_cross_section": "In HSE06 the capture releases over three times its relaxation energy, where one vibration gives far too little, and other routes usually take over. An attractive centre often captures much faster through its hydrogen-like states.", "direct_multiphonon_cross_section_at_300_K_cm²": {"HSE06": "under 1e-24", "DD-r²SCAN": "under 1e-24", "HISS": "under 1e-24", "r²SCAN": "under 1e-24"}, "in_HSE06": {"coupling_eV_per_u½Å": 0.0057, "coupling_taken_at": "Ti_Si–v_C(-1)", "Sommerfeld_factor_at_300_K": 27.0}}, "agreement_between_methods": {"the_level_lies": {"in the gap's upper half": "HSE06, DD-r²SCAN, HISS and r²SCAN"}, "the_lower_barrier_on_the_curves_is": {"the electron's": "HSE06, DD-r²SCAN, HISS and r²SCAN"}, "the_electron's_capture_is": {"inverted": "HSE06, DD-r²SCAN, HISS and r²SCAN"}, "the_hole's_capture_is": {"inverted": "HSE06, DD-r²SCAN, HISS and r²SCAN"}, "range_of_λ_among_the_hybrids_as_percent_of_its_mean": 10}, "atoms_in_HSE06": {"orbital_that_takes_the_carrier": "By Löwdin's projections at x = 0.5 and one k-point, which can make like atoms differ, it has 24% on Ti1 (mostly d), 18% on Si1 (mostly p) and 17% on Si2 (mostly p), and 5% on the half of the atoms that is furthest from the defect.", "bonds_and_near_distances_that_change_most_Å_from_-1_to_-2": ["Si1–Ti1 2.749 → 2.631", "Si2–Ti1 2.752 → 2.636", "Si3–Si2 3.092 → 3.000", "Si1–Si3 3.087 → 2.998", "C5–Si1 1.912 → 1.959", "C4–Si2 1.910 → 1.957", "C2–Ti1 2.075 → 2.120", "C1–Ti1 2.073 → 2.116", "Si1–Si2 2.954 → 2.977"], "shortest_distances_between_a_vacancy's_neighbours_Å": ["Si–Ti 2.63 → 2.59 (3.08 in the perfect crystal)", "Si–Ti 2.75 → 2.63 (3.08 in the perfect crystal)", "Si–Ti 2.75 → 2.64 (3.08 in the perfect crystal)", "Si–Si 2.95 → 2.98 (3.08 in the perfect crystal)", "Si–Si 3.09 → 3.00 (3.08 in the perfect crystal)", "Si–Si 3.09 → 3.00 (3.08 in the perfect crystal)"], "columns": "atom | place at x = 0, in Å from the defect's middle | move to x = 1, in Å | moments at x = 0 and 1, in μB | Bader charges likewise", "nearest_atoms": ["Ti1 | 0.63 -0.36 0.17 | -0.04 0.02 0.03 | 0.31 0.00 | 1.65 1.62", "Si1 | -2.10 -0.49 0.51 | 0.07 -0.06 -0.03 | 0.14 0.00 | 1.93 1.73", "Si2 | -0.62 2.06 0.51 | 0.08 -0.04 -0.04 | 0.14 0.00 | 1.93 1.73", "Si3 | -0.58 0.33 -2.05 | 0.00 0.00 0.05 | 0.03 0.00 | 1.78 1.75", "C1 | 2.50 0.43 -0.22 | 0.00 0.02 -0.01 | 0.01 0.00 | -2.68 -2.72", "C2 | 0.88 -2.39 -0.22 | -0.01 -0.01 0.00 | 0.01 0.00 | -2.68 -2.73", "C3 | 0.86 -0.49 2.34 | 0.00 0.00 0.03 | 0.00 0.00 | -2.68 -2.71", "C4 | -2.15 2.99 -0.16 | 0.03 -0.01 0.00 | 0.00 0.00 | -2.83 -2.82", "C5 | -3.67 0.36 -0.17 | 0.02 -0.02 0.00 | 0.00 0.00 | -2.83 -2.82", "C6 | 0.91 3.03 -0.16 | 0.03 0.07 0.00 | 0.06 0.00 | -2.82 -2.87", "C7 | -2.17 -2.30 -0.16 | -0.04 -0.06 0.00 | 0.06 0.00 | -2.82 -2.87"]}, "curves_in_HSE06": {"columns": "x | Q in u½Å | the cell's energy in eV above its own minimum, of Ti_Si–v_C(-1) | of Ti_Si–v_C(-2). Brackets mark a point that the curve leaves out, as one charge's electrons are changing their state there or before it, and a dash one that wasn't obtained.", "points": ["-2.97 | -3.29 | 2.452 | (4.152)", "-2.12 | -2.36 | 1.382 | 2.891", "-1.36 | -1.51 | 0.589 | 1.756", "-0.65 | -0.72 | 0.135 | 0.891", "0.00 | 0.00 | 0.000 | 0.341", "0.25 | 0.28 | 0.021 | 0.194", "0.50 | 0.55 | 0.085 | 0.088", "0.75 | 0.83 | 0.192 | 0.022", "1.00 | 1.11 | 0.343 | 0.000", "1.63 | 1.81 | (0.725) | 0.146", "2.27 | 2.52 | – | 0.609", "2.91 | 3.22 | – | 1.407", "3.57 | 3.96 | – | 2.605"]}, "host_crystal": {"primitive_cell_Å": ["3.0779 0.0000 0.0000", "-1.5390 2.6655 0.0000", "0.0000 0.0000 10.0772"], "supercell_matrix": [[0, 4, 0], [2, -1, -1], [-5, -2, 0]], "nearest_image_Å": 12.3, "means_over_directions_in_r²SCAN": {"optical_permittivity": 6.64, "static_permittivity": 10.0, "mean_longitudinal_optical_phonon_meV": 121}, "masses_of_one_band_and_valley_in_HSE06": {"electron": {"density_of_states": 0.35, "harmonic_mean": 0.34}, "hole": {"density_of_states": 1.6, "harmonic_mean": 0.68}}}, "run_times": ["HSE06 relaxation and search for lower electronic states in our DFT code, 3 runs (159 atoms): 22 to 30 s each on one H200.", "HSE06 in our DFT code: both charges' relaxations, the points of both curves, and the searches for lower electronic states (159 atoms): 173 s on one H200.", "HSE06 relaxation of the perfect supercell, and band edges in the primitive cell, in our DFT code (160 atoms): 12 s on one H200.", "HSE06 electron–phonon couplings with the band edges in our DFT code (159 atoms): 116 s on one H200.", "DD-r²SCAN in our DFT code: both charges' relaxations, the points of both curves, and the searches for lower electronic states (159 atoms): 219 s on one H200.", "DD-r²SCAN relaxation of the perfect supercell, and band edges in the primitive cell, in our DFT code (160 atoms): 15 s on one H100.", "HISS in our DFT code: both charges' relaxations, the points of both curves, and the searches for lower electronic states (159 atoms): 241 s on one H200.", "HISS relaxation of the perfect supercell, and band edges in the primitive cell, in our DFT code (160 atoms): 33 s on one H200.", "r²SCAN in our DFT code: both charges' relaxations, the points of both curves, and the searches for lower electronic states (159 atoms): 918 s on 32 vCPUs (AMD EPYC).", "r²SCAN relaxation of the perfect supercell, and band edges in the primitive cell, in our DFT code (160 atoms): 17 s on 32 vCPUs (AMD EPYC)."]}